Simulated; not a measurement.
{"formula": "Sr2Ca2P2O", "space_group": "I4/mmm", "property": "refractive index and optical absorption", "method": {"name": "r²SCAN by independent particles, moved to HSE06's gap, without excitons, local fields, phonons or spin–orbit coupling", "program": "dft", "known_error": "In our tests on 54 crystals with direct gaps over 1.2 eV, it missed the refractive index measured below the gap by 3% on average, while Abbe numbers were about a quarter too high, and absorption near the edge was often only half the measured."}, "notes": ["The onsets share the error of HSE06's gap. In our tests on 150 semiconductors to which it gave 1 to 4 eV, HSE06 missed the measured gap by 0.3 eV on average, and was up to about 1 eV too narrow in ionic ones.", "Coordinates of k are in the reciprocal axes of the conventional cell.", "The remaining notes are on the crystal's structure and ground state.", "The gap in r²SCAN is typically 20 to 30% too narrow, by our tests."], "caution": "Some of these results are doubtful; see the notes after them.", "values": {"refractive_index_at_long_wavelengths": 2.51, "electronic_permittivity": 6.3, "refractive_index_at_589_nm": 2.84, "refractive_index_at_589_nm_by_polarisation": {"across c": 2.9, "along c": 2.71}, "birefringence_at_long_wavelengths": 0.073, "birefringence_at_589_nm": 0.193, "abbe_number": null, "onset_of_direct_absorption_at_1_per_μm_eV": 1.9, "onset_above_band_gap_eV": 0.02, "onset_of_direct_absorption_at_10_per_μm_eV": 3.06, "direct_absorption_at_589_nm_per_μm": 3.8, "efficiency_of_an_ideal_solar_cell_0.5_μm_thick_by_direct_absorption_percent": 24.3}, "structure": {"cell": {"a": 4.56, "c": 15.808}, "sites": [["Sr", "4e", 0, 0, 0.1716], ["Ca", "4c", 0, 0.5, 0], ["P", "4e", 0, 0, 0.369], ["O", "2a", 0, 0, 0]], "relaxed_in": "r²SCAN", "starting_structure": "a calculated one, made by putting other elements into a structure from the Materials Project or the Crystallography Open Database and relaxing it with the learned potential PET-OMat"}, "ground_state": {"method": "r²SCAN", "program": "dft", "energy_above_hull_meV_per_atom": 0, "magnetic_order": "none"}, "notes_on_the_results": {"notes": ["Every transition is moved up by 0.37 eV, which makes the least direct gap 1.88 eV, as in HSE06. That is also its band gap.", "The transition across r²SCAN's least direct gap, at the zone-boundary point k = (0, 0, 1), is allowed: its Kane energy 2|p|²/m is 3.49 eV, as a mean over polarisations (5.2 across c and 0.00 along c). That is summed over the 2 transitions within about 0.03 eV of the lowest.", "Some polarisation reaches 1 per μm at 1.89 eV, and at 2.56 eV all of them do, a spread of 0.68 eV. By axis, it is first reached at 1.89 eV across c and 2.56 eV along c.", "Up to 9 eV, the mean ε₂, smoothed, has peaks of 10 at 3.9 eV and 8.0 at 5.6 eV.", "Light of 589 nm lies above the direct gap, so the index there is the real part of a complex one, which we haven't tested and which can change fast with the wavelength. The mean index rises by 0.0500 from 656 to 486 nm, for an Abbe number of 36.8, which doesn't count, since the crystal absorbs at or near those wavelengths.", "Sunlight (AM1.5G) offers 17.5 mA/cm² above the band gap of 1.88 eV, of which a film 500 nm thick on a mirror, with no reflection at its front, absorbs 16.7. With only the radiative loss of a perfect absorber with that gap, a film's efficiency would be 24.3%."]}, "run_times": {"this_property": ["HSE06 single point with band energies (7 atoms, 75 k-points, bands at 1 k-point): 16 s on 16 vCPUs (AMD EPYC).", "r²SCAN single point with independent-particle optics, 2 runs (7 atoms, 100 k-points): 7 s (1 k-point for the optics, 33 empty bands) and 51 s (51 empty bands) on 4 vCPUs (AMD EPYC).", "Together these used 8.1 vCPU-minutes."]}}